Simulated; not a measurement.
{"formula": "SrGaSbO5", "space_group": "C2/c", "property": "electric field gradients and quadrupole couplings", "method": {"name": "r²SCAN", "program": "dft", "known_error": "In our tests on 74 crystals, 83 quadrupole couplings of various elements lay typically 10% from the measured ones, and within 25% four times in five, though small ones can be far off."}, "notes": ["The gradients are for atoms at rest. Vzz is the tensor's principal value of largest size. A coupling is the size of eQVzz/h, for the isotope's tabulated quadrupole moment Q (Stone, IAEA, INDC(NDS)-0833, 2021). A site's number counts its element's sites in the structure's order.", "Spin–orbit coupling is left out, which can move the gradients at and beside Sb. In our tests it moved some heavy elements' by next to nothing, and Bi's in Bi₂Se₃ by over half.", "The remaining notes are on the crystal's structure and ground state.", "The gap in r²SCAN is typically 20 to 30% too narrow, by our tests."], "values": {"sites": {"Sr": {"Vzz_1e21_V_per_m2": 12.7, "asymmetry": 0.12, "isotope": "87Sr", "quadrupole_coupling_size_MHz": 94.0, "highest_NQR_line_MHz": 15.7}, "Ga": {"Vzz_1e21_V_per_m2": 2.38, "asymmetry": 0.76, "isotope": "69Ga", "quadrupole_coupling_size_MHz": 9.83, "highest_NQR_line_MHz": 5.37}, "Sb": {"Vzz_1e21_V_per_m2": 2.29, "asymmetry": 0.26, "Vzz_axis": "at 75° to its shortest bond (to O)", "isotope": "121Sb", "quadrupole_coupling_size_MHz": 30.0, "highest_NQR_line_MHz": 8.89}, "O1": {"Vzz_1e21_V_per_m2": 12.1, "asymmetry": 0.45, "isotope": "17O", "quadrupole_coupling_size_MHz": 7.46, "highest_NQR_line_MHz": 2.16}, "O2": {"Vzz_1e21_V_per_m2": 9.4, "asymmetry": 0.44, "isotope": "17O", "quadrupole_coupling_size_MHz": 5.82, "highest_NQR_line_MHz": 1.68}, "O3": {"Vzz_1e21_V_per_m2": 10.7, "asymmetry": 0.33, "isotope": "17O", "quadrupole_coupling_size_MHz": 6.64, "highest_NQR_line_MHz": 1.95}}}, "structure": {"cell": {"a": 6.868, "b": 9.275, "c": 7.376, "beta": 113.97}, "sites": [["Sr", "4e", 0, 0.3346, 0.25], ["Ga", "4e", 0, 0.6893, 0.25], ["Sb", "4a", 0, 0, 0], ["O", "4e", 0, 0.0699, 0.25], ["O", "8f", 0.0993, 0.1987, 0.5994], ["O", "8f", 0.1979, 0.4389, 0.9188]], "relaxed_in": "r²SCAN", "starting_structure": "a calculated one from the Alexandria database"}, "ground_state": {"method": "r²SCAN", "program": "dft", "energy_above_hull_meV_per_atom": 0, "magnetic_order": "none"}, "notes_on_the_results": {"notes": ["By Löwdin's projections, Sb's p orbital along the axis of Vzz holds 0.57 electrons, and the two across it 0.58 each on average. These counts move charge from anions to cations, so they compare only between sites with like neighbours, and to about 0.03 electron. In our tests an imbalance of under 0.2 electron followed the gradient poorly."]}, "run_times": {"this_property": ["r²SCAN single point with electric field gradients (16 atoms, 175 k-points): 6 s on 16 vCPUs (AMD EPYC).", "r²SCAN single point (16 atoms, 175 k-points): 10 s on 16 vCPUs (AMD EPYC).", "Together these used 4.3 vCPU-minutes."]}}